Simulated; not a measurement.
{"material": "Fm-3m Co₂MnAl(111) on P6₄22 TaSi₂(0001)", "family": "joints between two conductors", "design": {"substrate": "TaSi2", "film": "Co2MnAl", "fit": 1}, "method": "One abrupt interface between two stoichiometric slabs in vacuum, at 0 K, with the film strained to the substrate. Indices are on the axes of each space group's standard setting. Each crystal was relaxed beforehand in r²SCAN+rVV10 in VASP. The learned potential PET-MAD ranked its faces and endings, and with D3 chose the arrangement, and but for magnetic metals and some other magnets set the film's thinning and inner displacements and each slab's far face, which DFT holds as they are. r²SCAN+rVV10 in our DFT code (PAW, 480 eV, dipole correction) relaxed up to 6 Å on each side of the interface, and the same atoms of each slab alone, for up to three pairs of endings. The values are those of the pair with the highest work of separation less the cost of its two cuts, which is the potential's less what the bare slabs gain in DFT.", "check_against_measurements": {"summary": "The works were compared with published values for 30 pairs. The 6 pairs of solid elements, whose values rest on estimated surface energies, were 0.27 J/m² off (root mean square), but the 24 of a metal on a carbide, nitride or boride, mostly measured as liquid drops and then raised by 28% (the median by which the solid metals' calculated surface energies exceed their liquids' measured surface tensions), were 1.3 J/m² too high on average, and their differences hardly beat predicting none (1.15 against 1.26 J/m²). The work functions of 41 faces, nearly all of elements, were 0.31 eV off, and 0.11 eV too low on average. Works between other compounds, and the distance, are unchecked. About a fifth of the library was added after this comparison: most of its magnets, ordered alloys and semimetals, every crystal of over 24 atoms, and those with Pr, Nd or a noble gas.", "properties": {"work of separation": {"bar": "missed, with an error in a change of 1.18 J/m², against a bar of 0.45 and 1.44 for predicting no change", "least_change_taken_as_resolved": "1.45 J/m²"}, "contact potential": {"bar": "missed, with an error in a change of 0.41 eV, against a bar of 0.30 and 0.82 for predicting no change", "least_change_taken_as_resolved": "0.45 eV"}}}, "warnings": ["r²SCAN often makes a magnetic metal's moments too large, as it may Co₂MnAl's.", "Nothing tests how far the two crystals would react in time, or whether this interface could be grown. Other faces, endings or oxygen contents can give very different values."], "caution": "Some of these results are doubtful; see the notes after them.", "substrate": {"formula": "TaSi2", "space_group": "P6_422", "lattice_lengths_A": [4.767, 4.767, 6.553], "face": "(0001)", "cells_in_the_ending": 1, "outer_planes_before_relaxing": "TaSi₂, TaSi₂ at 2.2 Å", "on_the_relaxed_bare_face": "each element's outermost atom lies at a depth of 0.0 Å for Si and 0.2 Å for Ta", "bare_work_function_eV": 4.32}, "film": {"formula": "Co2MnAl", "space_group": "Fm-3m", "lattice_lengths_A": [5.646, 5.646, 5.646], "face": "(111)", "cells_in_the_ending": 1, "outer_planes_before_relaxing": "Co, Mn at 0.8 Å, Co at 1.6 Å, Al at 2.4 Å", "on_the_relaxed_bare_face": "each element's outermost atom lies at a depth of 0.0 Å for Co, 0.7 Å for Mn and 2.3 Å for Al", "note": "The lattice lengths are the unstrained crystal's, and the bare levels the strained film's.", "bare_work_function_eV": 4.29}, "fit": "4 cells of Co₂MnAl(111) on 3 of TaSi₂(0001), with [1-10] along [1-100], in 59.0 Å² and 118 atoms; the film is strained by +3.4% and +3.4% in the plane and −3.8% along its normal", "values": {"work_of_separation_J_per_m2": 4.73, "shortest_distance_across_A": 2.15, "contact_potential_eV": -0.03}, "standard_errors": {"work_of_separation_J_per_m2": 0.39, "contact_potential_eV": 0.2, "shortest_distance_across_A": 0.08}, "definitions": {"work_of_separation_J_per_m2": "The energy to part the interface into two relaxed slabs, with the film still strained.", "shortest_distance_across_A": "The shortest distance between an atom of the substrate and one of the film.", "contact_potential_eV": "The film's work function less the substrate's, on the bare faces that join.", "standard_errors": "Rough allowances for tied endings, a field in a slab, charge in r²SCAN's bands or a semimetal's gap on the k-mesh. They aren't statistical, and leave out the method's own error."}, "search": ["the learned potential PET-MAD, with D3's dispersion, relaxed 30 placings of 3 pairs of endings, and has a work of separation of 4.71 J/m² for this one", "TaSi₂ ends, before relaxing and in one cell of its face, in TaSi₂, TaSi₂ at 2.2 Å", "Co₂MnAl ends, before relaxing and in one cell of its face, in Co, Mn at 0.8 Å, Co at 1.6 Å, Al at 2.4 Å", "the potential has no spin, and was given Ni in place of Co and Cr in place of Mn", "in the search, magnetic Co₂MnAl kept its bulk's structure throughout"], "other_endings": ["in the same DFT with Co₂MnAl ending in Mn, Co at 0.8 Å, Al at 1.6 Å, Co at 2.4 Å, which ranks 1.09 J/m² behind: contact potential −0.42 eV and work of separation 3.95 J/m², with a bare work function of 3.90 eV for Co₂MnAl and Mn–Si nearest across (its joined cell's furthest atom, of Co, moved 0.58 Å)", "another pair of endings ties with the first, in this ranking or in the potential's alone, so its values could have come first"], "bonding": "shortest distance across 2.15 Å (Co–Si, the film's atom first); contacts within 1.17 times their covalent radii and 0.7 Å of both atoms' shortest: Co–Si 10.2 per nm² at 2.15–2.21 Å, Co–Ta 10.2 per nm² at 2.20–2.84 Å, Mn–Ta 6.8 per nm² at 2.59–3.15 Å, Mn–Si 10.2 per nm² at 2.63–2.71 Å", "magnetism": ["bulk Co₂MnAl is ferromagnetic, with 0.8 µB on Co and 2.9 µB on Mn and 4.1 µB for each formula unit, which came lowest from 10 collinear starts in VASP's r²SCAN before it was relaxed, by 54 meV for each magnetic atom; longer and non-collinear orders weren't tried, and the real crystal's may differ", "in our DFT code's spheres, which differ from VASP's, its magnetic atoms nearest the interface have 2.8 to 3.1 µB on Mn and 0.3 to 0.6 µB on Co, against 3.3 µB on Mn and 1.9 µB on Co at the bare face; inside the slab they have 2.8 to 2.9 µB on Mn and 0.9 µB on Co", "with spins started as in the bulk, the joined cell has 73.5 µB, and its parts 84.1"], "moments_of_the_structures_atoms_bohr_magnetons": [-0.0, -0.0, -0.0, 0.0, -0.0, -0.0, -0.0, -0.0, 0.0, -0.01, -0.0, -0.0, -0.03, -0.0, 0.0, -0.02, -0.02, -0.02, -0.01, -0.0, -0.0, 0.0, -0.0, -0.0, -0.0, 0.0, 0.0, -0.01, -0.0, -0.0, -0.0, -0.0, -0.01, -0.01, -0.02, -0.02, -0.01, -0.0, -0.0, 0.0, -0.0, -0.0, -0.0, 0.0, -0.0, 0.01, -0.0, -0.0, -0.01, 0.0, 0.0, -0.16, -0.02, -0.02, -0.08, 1.33, 3.17, 1.18, -0.09, 0.92, 2.9, 0.87, -0.08, 0.92, 3.11, 1.16, -0.08, 1.46, 2.92, 0.36, -0.08, 1.33, 3.17, 1.18, -0.09, 0.93, 2.85, 0.86, -0.08, 0.93, 3.07, 1.1, -0.06, 1.36, 3.1, -0.65, -0.08, 1.33, 3.17, 1.18, -0.09, 0.92, 2.9, 0.86, -0.08, 0.93, 3.07, 1.11, -0.09, 1.36, 3.11, 0.29, -0.08, 1.33, 3.17, 1.18, -0.09, 0.92, 2.9, 0.91, -0.09, 0.91, 3.11, 1.15, -0.09, 1.32, 2.83, 0.41], "structure": {"cell_A": [[0.0, 8.257, 0.0], [-7.151, -4.129, 0.0], [0.0, 0.0, 38.4]], "symbols": "Ta Si Si Ta Si Si Ta Si Si Ta Si Si Ta Si Si Ta Si Si Ta Si Si Ta Si Si Ta Si Si Ta Si Si Ta Si Si Ta Si Si Ta Si Si Ta Si Si Ta Si Si Ta Si Si Ta Si Si Ta Si Si Al Co Mn Co Al Co Mn Co Al Co Mn Co Al Co Mn Co Al Co Mn Co Al Co Mn Co Al Co Mn Co Al Co Mn Co Al Co Mn Co Al Co Mn Co Al Co Mn Co Al Co Mn Co Al Co Mn Co Al Co Mn Co Al Co Mn Co Al Co Mn Co", "substrate_atoms": 54, "positions_from_the_learned_potential_A": [[-3.57, 2.06, 7.12], [-6.0, 3.4, 7.01], [-1.16, 0.73, 7.01], [-2.38, 0.0, 9.21], [-2.38, 2.82, 9.21], [-4.77, 1.31, 9.21], [-1.19, 2.06, 11.38], [-3.52, 3.47, 11.38], [-3.63, 0.67, 11.38], [-3.57, 2.06, 13.57], [-6.01, 3.48, 13.57], [-1.13, 0.66, 13.57], [-2.39, -0.01, 15.74], [-2.36, 2.76, 15.84], [-4.75, 1.35, 15.77], [-1.19, 2.08, 18.15], [-3.5, 3.53, 18.0], [-3.64, 0.53, 18.05], [-5.96, -2.06, 7.12], [-1.23, 3.4, 7.01], [-3.54, 4.86, 7.01], [-4.77, 4.13, 9.21], [-4.76, -1.31, 9.21], [-0.0, 1.31, 9.21], [-3.58, 6.19, 11.38], [-5.91, -0.66, 11.38], [-6.01, -3.46, 11.38], [-5.99, -2.08, 13.54], [-1.25, 3.46, 13.57], [-3.56, 4.77, 13.53], [-4.77, 4.14, 15.77], [-4.85, -1.23, 15.58], [-0.03, 1.33, 15.85], [-3.57, 6.19, 17.48], [-5.82, -0.71, 17.98], [-5.9, -3.3, 18.01], [-1.19, 6.19, 7.12], [-3.61, -0.73, 7.01], [-5.93, 0.73, 7.01], [-0.0, 4.13, 9.21], [-7.15, 2.82, 9.21], [-2.38, 5.44, 9.21], [-5.96, 2.06, 11.38], [-1.14, 7.59, 11.38], [-1.24, 4.79, 11.38], [-1.17, 6.2, 13.54], [-3.6, -0.65, 13.53], [-5.9, 0.68, 13.57], [-0.0, 4.13, 15.75], [-0.01, 6.96, 15.78], [-2.3, 5.34, 15.58], [-5.98, 2.04, 17.94], [-1.31, 7.43, 18.06], [-1.28, 4.93, 17.97], [-3.57, 2.07, 31.39], [-4.77, 4.13, 30.61], [-5.96, 2.07, 29.82], [-3.57, 2.07, 29.04], [-4.77, 4.13, 28.25], [-5.96, 2.07, 27.47], [-3.57, 2.07, 26.69], [-4.77, 4.13, 25.9], [-5.96, 2.07, 25.12], [-3.57, 2.07, 24.33], [-4.77, 4.13, 23.55], [-5.96, 2.07, 22.76], [-3.57, 2.07, 21.98], [-4.77, 4.13, 21.2], [-5.96, 2.07, 20.41], [-3.57, 2.07, 19.63], [-3.57, -2.06, 31.39], [-4.77, 0.01, 30.61], [-5.96, -2.06, 29.82], [-3.57, -2.06, 29.04], [-4.77, 0.01, 28.25], [-5.96, -2.06, 27.47], [-3.57, -2.06, 26.69], [-4.77, 0.01, 25.9], [-5.96, -2.06, 25.12], [-3.57, -2.06, 24.33], [-4.77, 0.01, 23.55], [-5.96, -2.06, 22.76], [-3.57, -2.06, 21.98], [-4.77, 0.01, 21.2], [-5.96, -2.06, 20.41], [-3.57, -2.06, 19.63], [-7.15, 0.01, 31.39], [-1.19, 6.2, 30.61], [-2.38, 4.13, 29.82], [-7.15, 0.01, 29.04], [-1.19, 6.2, 28.25], [-2.38, 4.13, 27.47], [-7.15, 0.01, 26.69], [-1.19, 6.2, 25.9], [-2.38, 4.13, 25.12], [-7.15, 0.01, 24.33], [-1.19, 6.2, 23.55], [-2.38, 4.13, 22.76], [-7.15, 0.01, 21.98], [-1.19, 6.2, 21.2], [-2.38, 4.13, 20.41], [-7.15, 0.01, 19.63], [-7.15, -4.12, 31.39], [-1.19, 2.07, 30.61], [-2.38, 0.01, 29.82], [-7.15, -4.12, 29.04], [-1.19, 2.07, 28.25], [-2.38, 0.01, 27.47], [-7.15, -4.12, 26.69], [-1.19, 2.07, 25.9], [-2.38, 0.01, 25.12], [-7.15, -4.12, 24.33], [-1.19, 2.07, 23.55], [-2.38, 0.01, 22.76], [-7.15, -4.12, 21.98], [-1.19, 2.07, 21.2], [-2.38, 0.01, 20.41], [-7.15, -4.12, 19.63]], "relaxed_positions_A": [[-3.57, 2.06, 7.12], [-6.0, 3.4, 7.01], [-1.16, 0.73, 7.01], [-2.38, 0.0, 9.21], [-2.38, 2.82, 9.21], [-4.77, 1.31, 9.21], [-1.19, 2.06, 11.38], [-3.52, 3.47, 11.38], [-3.63, 0.67, 11.38], [-3.57, 2.07, 13.57], [-6.03, 3.47, 13.57], [-1.13, 0.66, 13.58], [-2.38, 0.0, 15.77], [-2.34, 2.78, 15.86], [-4.76, 1.31, 15.77], [-1.21, 2.06, 18.23], [-3.55, 3.52, 18.01], [-3.67, 0.56, 18.06], [-5.96, -2.06, 7.12], [-1.23, 3.4, 7.01], [-3.54, 4.86, 7.01], [-4.77, 4.13, 9.21], [-4.76, -1.31, 9.21], [-0.0, 1.31, 9.21], [-3.58, 6.19, 11.38], [-5.91, -0.66, 11.38], [-6.01, -3.46, 11.38], [-5.98, -2.07, 13.57], [-1.27, 3.47, 13.58], [-3.53, 4.78, 13.55], [-4.77, 4.12, 15.76], [-4.79, -1.27, 15.67], [-0.04, 1.35, 15.86], [-3.59, 6.16, 17.73], [-5.83, -0.69, 17.96], [-5.88, -3.37, 18.01], [-1.19, 6.19, 7.12], [-3.61, -0.73, 7.01], [-5.93, 0.73, 7.01], [-0.0, 4.13, 9.21], [-7.15, 2.82, 9.21], [-2.38, 5.44, 9.21], [-5.96, 2.06, 11.38], [-1.14, 7.59, 11.38], [-1.24, 4.79, 11.38], [-1.18, 6.19, 13.55], [-3.62, -0.65, 13.56], [-5.89, 0.66, 13.57], [-0.0, 4.13, 15.72], [-0.02, 6.96, 15.77], [-2.37, 5.38, 15.67], [-5.97, 2.06, 17.92], [-1.29, 7.42, 18.06], [-1.25, 4.94, 17.96], [-3.55, 2.11, 31.46], [-4.74, 4.17, 30.67], [-5.93, 2.11, 29.89], [-3.55, 2.11, 29.11], [-4.74, 4.17, 28.32], [-5.93, 2.11, 27.54], [-3.55, 2.11, 26.75], [-4.74, 4.17, 25.97], [-5.93, 2.11, 25.18], [-3.55, 2.11, 24.35], [-4.74, 4.18, 23.51], [-5.93, 2.12, 22.8], [-3.54, 2.13, 21.97], [-4.71, 4.22, 20.91], [-5.93, 2.11, 20.51], [-3.59, 2.08, 19.61], [-3.55, -2.02, 31.46], [-4.74, 0.05, 30.67], [-5.93, -2.02, 29.89], [-3.55, -2.02, 29.11], [-4.74, 0.05, 28.32], [-5.93, -2.02, 27.54], [-3.55, -2.02, 26.75], [-4.74, 0.05, 25.97], [-5.93, -2.02, 25.18], [-3.55, -2.02, 24.41], [-4.74, 0.05, 23.51], [-5.94, -2.01, 22.7], [-3.56, -2.04, 22.13], [-4.72, 0.04, 20.99], [-5.95, -2.0, 20.26], [-3.45, -1.85, 19.9], [-7.13, 0.05, 31.46], [-1.17, 6.24, 30.67], [-2.36, 4.17, 29.89], [-7.13, 0.05, 29.11], [-1.17, 6.24, 28.32], [-2.36, 4.17, 27.54], [-7.13, 0.05, 26.75], [-1.17, 6.24, 25.97], [-2.36, 4.17, 25.18], [-7.13, 0.04, 24.34], [-1.17, 6.24, 23.51], [-2.34, 4.17, 22.7], [-7.12, 0.06, 21.96], [-1.18, 6.25, 20.99], [-2.34, 4.17, 20.26], [-7.12, 0.06, 19.59], [-7.13, -4.08, 31.46], [-1.17, 2.11, 30.67], [-2.36, 0.05, 29.89], [-7.13, -4.08, 29.11], [-1.17, 2.11, 28.32], [-2.36, 0.05, 27.54], [-7.13, -4.08, 26.75], [-1.17, 2.11, 25.97], [-2.36, 0.05, 25.18], [-7.13, -4.09, 24.34], [-1.16, 2.11, 23.52], [-2.35, 0.05, 22.73], [-7.12, -4.07, 21.96], [-1.15, 2.14, 20.96], [-2.31, 0.13, 20.36], [-7.13, -4.13, 19.58]], "largest_force_eV_per_A": 0.087}, "notes_on_the_results": {"warnings": ["Relaxation hadn't settled in the joined cell (0.09 eV/Å)."]}, "run_times": ["structure search with the learned potential PET-MAD and D3 (118 atoms): 127 s on 16 vCPUs (Intel Xeon).", "r²SCAN+rVV10 relaxation of a slab in our DFT code, 2 runs (118 atoms): 1,823 to 4,364 s each on 16 vCPUs (AMD EPYC, Intel Xeon).", "r²SCAN+rVV10 single point of a slab in our DFT code, 3 runs (64 to 118 atoms): 77 to 1,188 s each on 60 vCPUs (AMD EPYC).", "r²SCAN+rVV10 relaxation of a slab in our DFT code, 3 runs (54 to 64 atoms): 112 to 190 s each on 16 vCPUs (AMD EPYC, Intel Xeon).", "r²SCAN+rVV10 single point of a slab in our DFT code (54 atoms): 43 s on 16 vCPUs (AMD EPYC).", "r²SCAN+rVV10 relaxation of a slab in our DFT code, 2 runs (118 atoms): 4,411 to 4,529 s each on 16 vCPUs (AMD EPYC).", "r²SCAN+rVV10 single point of a slab in our DFT code (118 atoms): 3,750 s on 60 vCPUs (AMD EPYC)."]}